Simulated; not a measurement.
{"series": "Core levels of the products of the adsorption of Hacac on β-Si₃N₄(0001)", "what_changes": "how the surface is ended", "about": "These values are gathered from the members' own records, and the series may have further members that aren't given here. A pair of members is compared in the methods that have both. The methods disagree on it if two put it in opposite orders, each by more than any stated margin, and it's otherwise too close to tell if one is within that margin. Signs are counted likewise. A percentage is null where the mean size is within the margin. Agreement between methods doesn't show that they're right.", "quantities": [{"quantity": "O 1s binding energy from the clean face's vacuum level, in eV", "methods_and_checks": ["Plane-wave PAW DFT in VASP 6.6.1, as the difference of total energies with and without a core hole, corrected on a surface for the hole's periodic images. Each functional takes the same structure, which r²SCAN+rVV10 in our DFT code relaxed, mostly from a learned potential's proposal. Each element's binding energies are tied to one measured line, so the functionals' agreement on their size shows little, and it's their changes between members that test them. The runs have a frozen core, and on our test molecules r²SCAN's 2p shifts of Al, Si, P and S were on average 6 to 7% larger than all-electron PySCF's, by up to 0.6 eV, and some metals' were off by as large a share or more. A small shift whose initial- and final-state parts nearly cancel can be off by a larger one. A member with unlike atoms of an element gives the sort that its note names. Unless the quantity names an element, that atom can be of another element from one member to the next, as the one that binds comes first. Outside metals each face has its own zero, its vacuum level, so a change of binding energy between faces includes that of their potentials, and spectra wouldn't show it as it stands. Members can differ in their site and coverage, and their own records have the known errors."], "members": [{"member": "bare β-Si₃N₄(0001)", "note": "1s of O in C5H7O2, bonded to C, and to Si of the surface; its sort is unchecked against measurements", "r²SCAN": 537.18, "HSE06": 537.19, "PBEsol": 537.32}, {"member": "β-Si₃N₄(0001) with 6.0 NH₂ and 6.0 NH per nm²", "note": "1s of O in C5H7O2 (which has no bond to the surface), bonded to C; its sort is unchecked against measurements", "r²SCAN": 534.61, "HSE06": 534.5, "PBEsol": 534.72}], "agreement": {"margin": 0.1, "all methods": {"on_each_member's_sign": {"agree": 2, "disagree": 0}, "on_each_pair's_order": {"agree": 1, "disagree": 0}}, "HSE06 against r²SCAN": {"on_each_member's_sign": {"agree": 2, "disagree": 0}, "on_each_pair's_order": {"agree": 1, "disagree": 0}, "mean_difference": -0.05, "mean_absolute_difference_as_percent_of_the_mean_size": 0.0, "mean_absolute_difference_in_changes_between_members_as_percent_of_their_mean_size": 4.7}, "PBEsol against r²SCAN": {"on_each_member's_sign": {"agree": 2, "disagree": 0}, "on_each_pair's_order": {"agree": 1, "disagree": 0}, "mean_difference": 0.125, "mean_absolute_difference_as_percent_of_the_mean_size": 0.0, "mean_absolute_difference_in_changes_between_members_as_percent_of_their_mean_size": 1.2}}}, {"quantity": "shift from free Hacac's O bonded to C, in eV", "methods_and_checks": ["Plane-wave PAW DFT in VASP 6.6.1, as the difference of total energies with and without a core hole, corrected on a surface for the hole's periodic images. Each functional takes the same structure, which r²SCAN+rVV10 in our DFT code relaxed, mostly from a learned potential's proposal. Each element's binding energies are tied to one measured line, so the functionals' agreement on their size shows little, and it's their changes between members that test them. The runs have a frozen core, and on our test molecules r²SCAN's 2p shifts of Al, Si, P and S were on average 6 to 7% larger than all-electron PySCF's, by up to 0.6 eV, and some metals' were off by as large a share or more. A small shift whose initial- and final-state parts nearly cancel can be off by a larger one. A member with unlike atoms of an element gives the sort that its note names. Unless the quantity names an element, that atom can be of another element from one member to the next, as the one that binds comes first. Outside metals each face has its own zero, its vacuum level, so a change of binding energy between faces includes that of their potentials, and spectra wouldn't show it as it stands. Members can differ in their site and coverage, and their own records have the known errors."], "members": [{"member": "bare β-Si₃N₄(0001)", "note": "1s of O in C5H7O2, bonded to C, and to Si of the surface; counted from free Hacac's O bonded to C; its sort is unchecked against measurements", "HSE06": 0.0, "PBEsol": -0.01}, {"member": "β-Si₃N₄(0001) with 6.0 NH₂ and 6.0 NH per nm²", "note": "1s of O in C5H7O2 (which has no bond to the surface), bonded to C; counted from free Hacac's O bonded to C; its sort is unchecked against measurements", "r²SCAN": -2.6, "HSE06": -2.69, "PBEsol": -2.61}]}, {"quantity": "C 1s binding energy from the clean face's vacuum level, in eV", "methods_and_checks": ["Plane-wave PAW DFT in VASP 6.6.1, as the difference of total energies with and without a core hole, corrected on a surface for the hole's periodic images. Each functional takes the same structure, which r²SCAN+rVV10 in our DFT code relaxed, mostly from a learned potential's proposal. Each element's binding energies are tied to one measured line, so the functionals' agreement on their size shows little, and it's their changes between members that test them. The runs have a frozen core, and on our test molecules r²SCAN's 2p shifts of Al, Si, P and S were on average 6 to 7% larger than all-electron PySCF's, by up to 0.6 eV, and some metals' were off by as large a share or more. A small shift whose initial- and final-state parts nearly cancel can be off by a larger one. A member with unlike atoms of an element gives the sort that its note names. Unless the quantity names an element, that atom can be of another element from one member to the next, as the one that binds comes first. Outside metals each face has its own zero, its vacuum level, so a change of binding energy between faces includes that of their potentials, and spectra wouldn't show it as it stands. Members can differ in their site and coverage, and their own records have the known errors."], "members": [{"member": "bare β-Si₃N₄(0001)", "note": "1s of C in C5H7O2, bonded to O and 2 C, and to N of the surface; its sort is unchecked against measurements", "r²SCAN": 293.13, "HSE06": 293.25, "PBEsol": 293.19}, {"member": "β-Si₃N₄(0001) with 6.0 NH₂ and 6.0 NH per nm²", "note": "1s of C in C5H7O2 (which has no bond to the surface), bonded to O and 2 C; its sort is unchecked against measurements", "r²SCAN": 290.47, "HSE06": 290.62, "PBEsol": 290.45}], "agreement": {"margin": 0.1, "all methods": {"on_each_member's_sign": {"agree": 2, "disagree": 0}, "on_each_pair's_order": {"agree": 1, "disagree": 0}}, "HSE06 against r²SCAN": {"on_each_member's_sign": {"agree": 2, "disagree": 0}, "on_each_pair's_order": {"agree": 1, "disagree": 0}, "mean_difference": 0.135, "mean_absolute_difference_as_percent_of_the_mean_size": 0.0, "mean_absolute_difference_in_changes_between_members_as_percent_of_their_mean_size": 1.1}, "PBEsol against r²SCAN": {"on_each_member's_sign": {"agree": 2, "disagree": 0}, "on_each_pair's_order": {"agree": 1, "disagree": 0}, "mean_difference": 0.02, "mean_absolute_difference_as_percent_of_the_mean_size": 0.0, "mean_absolute_difference_in_changes_between_members_as_percent_of_their_mean_size": 3.0}}}, {"quantity": "shift from free Hacac's C bonded to O and 2 C, in eV", "methods_and_checks": ["Plane-wave PAW DFT in VASP 6.6.1, as the difference of total energies with and without a core hole, corrected on a surface for the hole's periodic images. Each functional takes the same structure, which r²SCAN+rVV10 in our DFT code relaxed, mostly from a learned potential's proposal. Each element's binding energies are tied to one measured line, so the functionals' agreement on their size shows little, and it's their changes between members that test them. The runs have a frozen core, and on our test molecules r²SCAN's 2p shifts of Al, Si, P and S were on average 6 to 7% larger than all-electron PySCF's, by up to 0.6 eV, and some metals' were off by as large a share or more. A small shift whose initial- and final-state parts nearly cancel can be off by a larger one. A member with unlike atoms of an element gives the sort that its note names. Unless the quantity names an element, that atom can be of another element from one member to the next, as the one that binds comes first. Outside metals each face has its own zero, its vacuum level, so a change of binding energy between faces includes that of their potentials, and spectra wouldn't show it as it stands. Members can differ in their site and coverage, and their own records have the known errors."], "members": [{"member": "bare β-Si₃N₄(0001)", "note": "1s of C in C5H7O2, bonded to O and 2 C, and to N of the surface; counted from free Hacac's C bonded to O and 2 C (the mean of 2 such atoms, at 292.87 eV in r²SCAN); its sort is unchecked against measurements", "r²SCAN": 0.26, "HSE06": 0.2, "PBEsol": 0.34}, {"member": "β-Si₃N₄(0001) with 6.0 NH₂ and 6.0 NH per nm²", "note": "1s of C in C5H7O2 (which has no bond to the surface), bonded to O and 2 C; counted from free Hacac's C bonded to O and 2 C (the mean of 2 such atoms, at 292.87 eV in r²SCAN); its sort is unchecked against measurements", "r²SCAN": -2.4, "HSE06": -2.43, "PBEsol": -2.4}], "agreement": {"margin": 0.1, "all methods": {"on_each_member's_sign": {"agree": 2, "disagree": 0}, "on_each_pair's_order": {"agree": 1, "disagree": 0}}, "HSE06 against r²SCAN": {"on_each_member's_sign": {"agree": 2, "disagree": 0}, "on_each_pair's_order": {"agree": 1, "disagree": 0}, "mean_difference": -0.045, "mean_absolute_difference_as_percent_of_the_mean_size": 3.4, "mean_absolute_difference_in_changes_between_members_as_percent_of_their_mean_size": 1.1}, "PBEsol against r²SCAN": {"on_each_member's_sign": {"agree": 2, "disagree": 0}, "on_each_pair's_order": {"agree": 1, "disagree": 0}, "mean_difference": 0.04, "mean_absolute_difference_as_percent_of_the_mean_size": 3.0, "mean_absolute_difference_in_changes_between_members_as_percent_of_their_mean_size": 3.0}}}, {"quantity": "shift from free Hacac's C bonded to H and 2 C, in eV", "methods_and_checks": ["Plane-wave PAW DFT in VASP 6.6.1, as the difference of total energies with and without a core hole, corrected on a surface for the hole's periodic images. Each functional takes the same structure, which r²SCAN+rVV10 in our DFT code relaxed, mostly from a learned potential's proposal. Each element's binding energies are tied to one measured line, so the functionals' agreement on their size shows little, and it's their changes between members that test them. The runs have a frozen core, and on our test molecules r²SCAN's 2p shifts of Al, Si, P and S were on average 6 to 7% larger than all-electron PySCF's, by up to 0.6 eV, and some metals' were off by as large a share or more. A small shift whose initial- and final-state parts nearly cancel can be off by a larger one. A member with unlike atoms of an element gives the sort that its note names. Unless the quantity names an element, that atom can be of another element from one member to the next, as the one that binds comes first. Outside metals each face has its own zero, its vacuum level, so a change of binding energy between faces includes that of their potentials, and spectra wouldn't show it as it stands. Members can differ in their site and coverage, and their own records have the known errors."], "members": [{"member": "bare β-Si₃N₄(0001)", "note": "1s of C in C5H7O2, bonded to H and 2 C, and to Si of the surface; counted from free Hacac's C bonded to H and 2 C; its sort is unchecked against measurements", "r²SCAN": -0.34, "HSE06": -0.26, "PBEsol": -0.26}, {"member": "β-Si₃N₄(0001) with 6.0 NH₂ and 6.0 NH per nm²", "note": "1s of C in C5H7O2 (which has no bond to the surface), bonded to H and 2 C; counted from free Hacac's C bonded to H and 2 C; its sort is unchecked against measurements", "r²SCAN": -2.49, "HSE06": -2.54, "PBEsol": -2.47}], "agreement": {"margin": 0.1, "all methods": {"on_each_member's_sign": {"agree": 2, "disagree": 0}, "on_each_pair's_order": {"agree": 1, "disagree": 0}}, "HSE06 against r²SCAN": {"on_each_member's_sign": {"agree": 2, "disagree": 0}, "on_each_pair's_order": {"agree": 1, "disagree": 0}, "mean_difference": 0.015, "mean_absolute_difference_as_percent_of_the_mean_size": 4.6, "mean_absolute_difference_in_changes_between_members_as_percent_of_their_mean_size": 6.0}, "PBEsol against r²SCAN": {"on_each_member's_sign": {"agree": 2, "disagree": 0}, "on_each_pair's_order": {"agree": 1, "disagree": 0}, "mean_difference": 0.05, "mean_absolute_difference_as_percent_of_the_mean_size": 3.5, "mean_absolute_difference_in_changes_between_members_as_percent_of_their_mean_size": 2.8}}}, {"quantity": "shift from free Hacac's C bonded to 3 H and C, in eV", "methods_and_checks": ["Plane-wave PAW DFT in VASP 6.6.1, as the difference of total energies with and without a core hole, corrected on a surface for the hole's periodic images. Each functional takes the same structure, which r²SCAN+rVV10 in our DFT code relaxed, mostly from a learned potential's proposal. Each element's binding energies are tied to one measured line, so the functionals' agreement on their size shows little, and it's their changes between members that test them. The runs have a frozen core, and on our test molecules r²SCAN's 2p shifts of Al, Si, P and S were on average 6 to 7% larger than all-electron PySCF's, by up to 0.6 eV, and some metals' were off by as large a share or more. A small shift whose initial- and final-state parts nearly cancel can be off by a larger one. A member with unlike atoms of an element gives the sort that its note names. Unless the quantity names an element, that atom can be of another element from one member to the next, as the one that binds comes first. Outside metals each face has its own zero, its vacuum level, so a change of binding energy between faces includes that of their potentials, and spectra wouldn't show it as it stands. Members can differ in their site and coverage, and their own records have the known errors."], "members": [{"member": "bare β-Si₃N₄(0001)", "note": "1s of C in C5H7O2, bonded to 3 H and C; counted from free Hacac's C bonded to 3 H and C (the mean of 2 such atoms, at 291.05 eV in r²SCAN, which lie from 290.88 to 291.21); its sort is unchecked against measurements", "r²SCAN": -0.96, "HSE06": -1.01, "PBEsol": -0.93}, {"member": "β-Si₃N₄(0001) with 6.0 NH₂ and 6.0 NH per nm²", "note": "1s of C in C5H7O2 (which has no bond to the surface), bonded to 3 H and C; counted from free Hacac's C bonded to 3 H and C (the mean of 2 such atoms, at 291.05 eV in r²SCAN, which lie from 290.88 to 291.21); its sort is unchecked against measurements", "r²SCAN": -2.12, "HSE06": -2.14, "PBEsol": -2.12}], "agreement": {"margin": 0.1, "all methods": {"on_each_member's_sign": {"agree": 2, "disagree": 0}, "on_each_pair's_order": {"agree": 1, "disagree": 0}}, "HSE06 against r²SCAN": {"on_each_member's_sign": {"agree": 2, "disagree": 0}, "on_each_pair's_order": {"agree": 1, "disagree": 0}, "mean_difference": -0.035, "mean_absolute_difference_as_percent_of_the_mean_size": 2.3, "mean_absolute_difference_in_changes_between_members_as_percent_of_their_mean_size": 2.6}, "PBEsol against r²SCAN": {"on_each_member's_sign": {"agree": 2, "disagree": 0}, "on_each_pair's_order": {"agree": 1, "disagree": 0}, "mean_difference": 0.015, "mean_absolute_difference_as_percent_of_the_mean_size": 1.0, "mean_absolute_difference_in_changes_between_members_as_percent_of_their_mean_size": 2.6}}}, {"quantity": "shift from the substrate's own line, of a surface atom that the species has changed, in eV", "methods_and_checks": ["Plane-wave PAW DFT in VASP 6.6.1, as the difference of total energies with and without a core hole, corrected on a surface for the hole's periodic images. Each functional takes the same structure, which r²SCAN+rVV10 in our DFT code relaxed, mostly from a learned potential's proposal. Each element's binding energies are tied to one measured line, so the functionals' agreement on their size shows little, and it's their changes between members that test them. The runs have a frozen core, and on our test molecules r²SCAN's 2p shifts of Al, Si, P and S were on average 6 to 7% larger than all-electron PySCF's, by up to 0.6 eV, and some metals' were off by as large a share or more. A small shift whose initial- and final-state parts nearly cancel can be off by a larger one. A member with unlike atoms of an element gives the sort that its note names. Unless the quantity names an element, that atom can be of another element from one member to the next, as the one that binds comes first. Outside metals each face has its own zero, its vacuum level, so a change of binding energy between faces includes that of their potentials, and spectra wouldn't show it as it stands. Members can differ in their site and coverage, and their own records have the known errors."], "members": [{"member": "bare β-Si₃N₄(0001)", "note": "2p3/2 of surface Si bonded to 3 N, and to O of the species; its sort is unchecked against measurements", "r²SCAN": 0.7, "HSE06": 0.72, "PBEsol": 0.67}, {"member": "β-Si₃N₄(0001) with 6.0 NH₂ and 6.0 NH per nm²", "note": "1s of surface N bonded to 3 H and Si; its sort is unchecked against measurements", "r²SCAN": 3.27, "HSE06": 3.29, "PBEsol": 3.04}], "agreement": {"margin": 0.1, "all methods": {"on_each_member's_sign": {"agree": 2, "disagree": 0}, "on_each_pair's_order": {"agree": 1, "disagree": 0}}, "HSE06 against r²SCAN": {"on_each_member's_sign": {"agree": 2, "disagree": 0}, "on_each_pair's_order": {"agree": 1, "disagree": 0}, "mean_difference": 0.02, "mean_absolute_difference_as_percent_of_the_mean_size": 1.0, "mean_absolute_difference_in_changes_between_members_as_percent_of_their_mean_size": 0.0}, "PBEsol against r²SCAN": {"on_each_member's_sign": {"agree": 2, "disagree": 0}, "on_each_pair's_order": {"agree": 1, "disagree": 0}, "mean_difference": -0.13, "mean_absolute_difference_as_percent_of_the_mean_size": 6.5, "mean_absolute_difference_in_changes_between_members_as_percent_of_their_mean_size": 7.8}}}]}